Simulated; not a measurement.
{"formula": "ZrSi2", "space_group": "Cmcm", "property": "a calculation that gave no result", "of": {"calculation": "a search for hops corrected by DFT", "settings": {"ion": "Si", "by": "interstitial", "directions": 3}}, "method": {"name": "a search for hops corrected by DFT, for the crystal as relaxed in r²SCAN", "program": "UPET 0.3.1, and the DFT code"}, "structure": {"cell": {"a": 3.687, "b": 14.868, "c": 3.666}, "sites": [["Zr", "4c", 0, 0.1059, 0.25], ["Si", "4c", 0, 0.4483, 0.25], ["Si", "4c", 0, 0.7498, 0.25]], "relaxed_in": "r²SCAN", "starting_structure": "a measured one from the Crystallography Open Database"}, "ground_state": {"method": "r²SCAN", "program": "dft", "energy_above_hull_meV_per_atom": 0, "magnetic_order": "none"}, "notes_on_the_results": {"notes": ["No barrier is given for interstitial Si in all three directions, since one candidate hop's saddle wasn't reached or wasn't sought, and the learned potential's rough energy halfway along it leaves open that this hop gives a lower path. The search ran in the learned potential PET-MAD, in a supercell of 54 atoms that repeats every 9.3 Å, with the crystal's lattice held. The interstitial is neutral, since the crystal is a metal. As the potential relaxes it, without DFT, the interstitial is at (0.50, 0.19, 0.75), with 5 Si at 2.30 to 2.33 Å and 5 Zr at 2.88 to 2.92 Å. Energies are counted from the interstitial's lowest form, and the potential's values, with the same correction for the cell's size, are in brackets. Those, and the lengths of the hops, come from structures that the potential relaxed and DFT didn't. The hop calculated in r²SCAN is one in which 2 atoms move together, by 4.22 and 4.04 Å, with its saddle at 2.58 eV (2.18). The potential's own energies, on structures that it relaxed and DFT didn't, give 2.18 eV. Taken as they stand, DFT's give a path in all three directions at 2.58 eV, which includes −0.04 eV for the cell's size, from structures that the potential relaxed and DFT didn't. That figure fails a check, so it may be far off, and doesn't count as a value. The path also needs 1 other kind of hop, with a lower saddle, which only the potential calculated. In the supercell the potential has 1.06 eV for the saddle that limits its own easiest path, and on the same structures, with no atom moved, a second potential, PET-OMat, has 0.93 eV."]}, "run_times": {"this_calculation": ["The learned potential PET-MAD, relaxations and nudged elastic bands for an interstitial's hops (55 atoms, at least 11 paths, minima and saddles relaxed again with 325 atoms): 41 min on 16 vCPUs (AMD EPYC).", "The learned potential PET-MAD, finite-difference Hessian to precondition DFT's steps, 2 runs (55 atoms): 35 to 48 s each on 4 vCPUs (AMD EPYC).", "r²SCAN single point, 5 runs (55 atoms, 60 k-points): 33 to 78 s each on 16 vCPUs, summing to 4.3 min.", "Together these used 12 vCPU-hours."]}}